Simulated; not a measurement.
{"formula": "CdIn4As4S", "space_group": "R3m", "property": "point defect", "of": {"defect": "S vacancy"}, "method": {"name": "DD-RSH-CAM supercell at one k-point, with the atoms held where r²SCAN+rVV10 left them after a search in PBEsol, and corrected for its size", "program": "VASP 6.6.1, with our DFT code for the band gap and the permittivities, our DFT code for the step to the valence-band top, and pydefect 0.10.1 for the correction", "known_error": "Seven anion vacancies' levels were 0.2 eV from measured ones on average. Any check of this hybrid's levels against measurement, here or in the notes, used r²SCAN's step from the supercell's highest filled level to the valence-band top. None was repeated with the hybrid's own step, which is used here. That step is calculated in our DFT code, and is taken to be the same in VASP."}, "notes": ["Those differ slightly, which adds to the error of any difference between the runs, and can by itself fail a check.", "Charges from +2 to 0 were calculated, in a supercell of 70 atoms whose images lie 11.3 Å apart. There, at one mean-value k-point, away from Γ, VASP relaxed seven defect structures with PBEsol, and then, with r²SCAN+rVV10, the best at each charge that the defect held. A relaxation stops, often at its first step in the second functional, once it is predicted to gain under 4 meV more in the first or 8 meV in the second, and that gain is counted. One that runs out of steps may have up to 50 meV left. The size correction (after Kumagai and Oba) uses a static permittivity of 12.6 to 12.9 by axis, from our DFT code's perturbation theory with r²SCAN. That functional gives this crystal a direct gap of only 0.19 eV, so the permittivity is a rough one, from a coarse k-mesh that avoids the points of high symmetry."], "caution": "Some of these results are doubtful; see the notes after them.", "structure": {"cell": {"a": 4.275, "c": 52.262}, "sites": [["Cd", "3a", 0, 0, 0], ["In", "3a", 0, 0, 0.1996], ["In", "3a", 0, 0, 0.3983], ["In", "3a", 0, 0, 0.6003], ["In", "3a", 0, 0, 0.7988], ["As", "3a", 0, 0, 0.1489], ["As", "3a", 0, 0, 0.5496], ["As", "3a", 0, 0, 0.7481], ["As", "3a", 0, 0, 0.9504], ["S", "3a", 0, 0, 0.3504]], "relaxed_in": "r²SCAN+rVV10", "starting_structure": "a calculated one from the Materials Project"}, "values": {"host_band_gap_eV": 0.56, "stable_charges": [2, 0], "further_charges_may_be_stable": true, "transition_levels": [{"charges": "+2/0", "above_valence_band_eV": 0.17, "below_conduction_band_eV": 0.38}]}, "ground_state": {"method": "r²SCAN+rVV10", "program": "our DFT code", "energy_above_hull_meV_per_atom": 13, "magnetic_order": "none"}, "notes_on_the_results": {"notes": ["VASP then ran DD-RSH-CAM on three of the defect's structures and on the perfect cell, with the atoms held. Those are the states that were stable in r²SCAN or might become so, and the hybrid hasn't tested any other charge. The valence-band top is the perfect cell's highest level, moved by DD-RSH-CAM's own step from its k-point to the true top, and the gap of 0.6 eV is DD-RSH-CAM's by our DFT code. The step from the perfect cell's highest filled level to the valence-band top is 0.24 eV, by two DD-RSH-CAM runs in our DFT code on r²SCAN+rVV10's structures: the perfect supercell at its one k-point, and the crystal's own cell on a k-mesh. Having only one k-point shifts that level, usually downwards through the exact exchange, and counting the step from it cancels that error. DD-RSH-CAM's share of exact exchange falls from 100% at short range to 8% at long range, which is the inverse of the crystal's electronic permittivity, and is half way between at 0.4 Å.", "As the Fermi level rises through the gap, the defect's charge goes from +2 to 0. (+2/0) lies 0.17 eV above the valence-band top and 0.38 eV below the conduction-band bottom. It takes more than one electron at once (negative U), and there the charge +1 lies 0.20 eV higher. No negative state was found to be stable in the gap.", "Counting from the valence-band top, the study from r²SCAN+rVV10's energies, in HSE06's gap of 0.5 eV, has no level in the gap.", "At a charge of +2, its nearest In (at first 2.51 Å away) moves about 0.5 Å outwards, and its 3 nearest Cd (at first 2.62 Å away) move about 0.7 Å outwards. At a charge of 0, its nearest In (at first 2.51 Å away) moves about 0.75 Å inwards, and its 3 nearest Cd (at first 2.62 Å away) move by up to 0.5 Å outwards and 0.4 Å inwards.", "No run was made at a negative charge, since the search stops where PBEsol shows no level of the defect's own for more electrons, so such a state isn't ruled out. That near the valence-band top, and at so high a charge, (+2/0) may not lie in the gap at all, given the error of the correction for the cell's size. Not every starting structure settled in the search for a distortion that traps an electron at a charge of +2, so a lower state at a charge of +1 may have been missed.", "The remaining notes are on the crystal's structure and ground state.", "In r²SCAN+rVV10, a gap as narrow as this crystal's is often half the real one, or less."]}, "run_times": {"this_property": ["Our DFT code, r²SCAN DFPT permittivity and Born charges with their ground state (10 atoms, 169 k-points, 1,352-point k-mesh for the density and further k-points of its own for the field's response): 3.3 min on 16 vCPUs (AMD EPYC).", "Our DFT code, RPA@r²SCAN dielectric matrix at one q-point with its ground state (10 atoms, 4 k-points, 1,150 empty bands, 150 eV screening cutoff): 37 s on 16 vCPUs (AMD EPYC).", "Our DFT code, DD-RSH-CAM single point (10 atoms, 64 k-points): 84 s on 16 vCPUs (Intel Xeon 6975P-C).", "Our DFT code, DD-RSH-CAM's screened stand-in single point with band energies (10 atoms, 64 k-points, bands at 3 k-points): 1.9 min on 16 vCPUs (AMD EPYC).", "Our DFT code, r²SCAN single point, 2 runs (10 atoms): 8 s (49 k-points) and 16 s (169 k-points) on 4 vCPUs (AMD EPYC).", "Our DFT code, r²SCAN single point with band energies, 4 runs (10 atoms, 100 k-points): from 12 s (bands at 8 k-points) to 32 s (bands at 55 k-points) on 4 vCPUs, summing to 70 s.", "Our DFT code, HSE06 single point (10 atoms, 64 k-points): 59 s on 16 vCPUs (AMD EPYC).", "Our DFT code, HSE06 single point with band energies (10 atoms, 64 k-points, bands at 3 k-points): 1.8 min on 16 vCPUs (AMD EPYC).", "Our DFT code, r²SCAN DFPT permittivity and Born charges with their ground state (10 atoms, 25 k-points): 3.0 min on 4 vCPUs (AMD EPYC 9R45).", "Our DFT code, r²SCAN DFPT Γ-point phonons with their ground state (10 atoms, 25 k-points): 42 min on 4 vCPUs (Intel Xeon 6975P-C).", "pydefect, finite-size charge corrections, 11 runs: 2 to 5 s each on 4 vCPUs (AMD EPYC), summing to 28 s.", "Our DFT code, DD-RSH-CAM single point of the perfect supercell for the step to the valence-band top (70 atoms, 1 k-point): 30 s on 16 vCPUs (Intel Xeon).", "Our DFT code, DD-RSH-CAM single point with band edges for the step to the valence-band top (10 atoms, 98 k-points): 22 s on 16 vCPUs (Intel Xeon).", "Its runs, timed or not, include those on the perfect crystal, and the semilocal search for the defect's structures."]}}